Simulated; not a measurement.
{"formula": "Rb2Co3S4", "space_group": "Ibam", "property": "surface energy and band edges", "of": {"face": "(1 1 2)", "termination": "S, with Rb at 0.75 Å beneath it as cut"}, "method": {"name": "r²SCAN on a slab, with HSE06 for the band edges that are marked so", "program": "dft", "known_error": "Magnets with a gap are untested, and on ten faces of other crystals ionisation energies were on average 0.8 eV too low in r²SCAN and 0.4 eV off in HSE06, and up to 1.7 and 1.1 too low."}, "notes": ["The slab was started in the crystal's magnetic order, and no other was tried at the face.", "The band edges are the crystal's own, and leave out the face's states in the gap.", "The moments are sizes, for each element's outermost atoms, however deep those lie. Each is within a sphere whose radius is about 0.4 of its atom's shortest bond, so a change in that bond at the face changes the value by that alone.", "The cut isn't flat, but goes round some atoms.", "The cut breaks 15.6 Rb–S (3.42 to 3.52 Å) and 3.9 Co–S (2.29 Å) bonds per nm², besides 1.9 Co–Co (2.78 Å) contacts, for the two new faces together.", "The slab's atoms weren't shaken in DFT, so any distortion that orders the orbitals at the face may have been missed. In our tests with a U on six faces whose ions have a choice of orbitals, shaking lowered two surface energies, by 12 and 23%.", "The slab is bare and stoichiometric. A learned potential (PET-OMat) chose its cut and starting positions, from which r²SCAN relaxed it, with its middle held. A reconstruction may have been missed.", "The remaining notes are on the crystal's structure and ground state.", "r²SCAN's large moments can open a gap in a chalcogenide or pnictide of Fe, Co or Ni that is really a metal, as FeSe is, though a real gap may also be over twice as wide.", "r²SCAN can choose the wrong magnetic order, or give one to a crystal that really has none."], "caution": "The crystal's structure or ground state is in some doubt; see the notes after the results.", "structure": {"cell": {"a": 5.568, "b": 11.051, "c": 13.331}, "sites": [["Rb", "8j", 0.2339, 0.3786, 0], ["Co", "4a", 0, 0, 0.25], ["Co", "8g", 0, 0.2656, 0.25], ["S", "16k", 0.2242, 0.1314, 0.1557]], "relaxed_in": "r²SCAN", "starting_structure": "a calculated one from the Materials Project", "slab": {"atoms": 108, "thickness_A": 24.0, "surface_cell": {"a": 9.11, "b": 12.0, "gamma": 70.0}}}, "values": {"surface_energy_J_per_m2": 0.45, "ionisation_energy_eV": 4.41, "electron_affinity_eV": 3.45, "ionisation_energy_hse06_eV": 5.36, "electron_affinity_hse06_eV": 2.71, "gap_at_face_eV": 0.79, "filled_surface_states_above_valence_top_eV": 0.18, "tensile_surface_stress_averaged_over_directions_N_per_m": 0.3, "outer_atoms_move_out_from_slab_middle_A": {"S": -0.07}, "moment_within_spheres_of_topmost_atoms_μB": {"Co": 2.06}, "their_moment_within_spheres_in_the_crystal_μB": {"Co": 2.18}}, "ground_state": {"method": "r²SCAN", "program": "dft", "energy_above_hull_meV_per_atom": 0, "magnetic_order": "antiferromagnetic"}, "notes_on_the_results": {"notes": ["Another cut of this face gives 0.47 J/m².", "The remaining notes are on the crystal's structure and ground state.", "A non-collinear magnetic order, of which none was calculated, is likely to be lower.", "In its magnetic order, a distortion strains the crystal by up to 0.4% and shifts atoms by up to 0.03 Å, which is averaged out in the structure that is given."]}, "run_times": {"this_property": ["The learned potential PET-OMat, first guess at the structure, which DFT may not use (36 atoms): 11 s on 4 vCPUs (AMD EPYC).", "The learned potential PET-OMat, screening and relaxations of candidate slabs, 4 runs: from 63 s (at most 96 atoms, 1 face) to 4.4 min (at most 193 atoms, 7 faces) on 16 vCPUs, summing to 9.8 min.", "r²SCAN relaxation in a fixed cell, 10 runs (spin-polarised, cell with vacuum): from 1.8 min (72 atoms, 9 k-points, 5 steps) to 7.7 min (144 atoms, 6 k-points, 2 steps) on 16 vCPUs, summing to 47 min.", "r²SCAN single point, 18 runs (spin-polarised): from 27 s (36 atoms, 4×4×4 k-mesh) to 8.1 min (108 atoms, 16 k-points, cell with vacuum) on 16 vCPUs, summing to 65 min.", "r²SCAN single point with band energies, 7 runs (spin-polarised): from 17 s (36 atoms, 12 k-points, bands at 1 k-point) to 14 min (108 atoms, 16 k-points, bands at 14 k-points, cell with vacuum) on 16 vCPUs (AMD EPYC), summing to 51 min.", "HSE06 single point with band energies (36 atoms, 12 k-points, bands at 5 k-points, spin-polarised): 3.3 min on 32 vCPUs (Intel Xeon).", "HSE06 single point (108 atoms, 2 k-points, spin-polarised, cell with vacuum): 15 min on 32 vCPUs (Intel Xeon).", "HSE06 single point, 4 runs (72 atoms, 4 k-points, spin-polarised, cell with vacuum): 6.7 to 12 min each on 16 vCPUs (AMD EPYC), summing to 38 min.", "Together these used 66 vCPU-hours.", "These runs were for 5 cuts of its faces together."]}}